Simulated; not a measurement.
{"formula": "Y3Au2Al9", "space_group": "Immm", "property": "electric field gradients and quadrupole couplings", "method": {"name": "r²SCAN", "program": "dft", "known_error": "These runs use's own PAW data, which differ from the ground state's."}, "notes": ["The gradients are for atoms at rest. Vzz is the tensor's principal value of largest size. A coupling is the size of eQVzz/h, for the isotope's tabulated quadrupole moment Q (Stone, IAEA, INDC(NDS)-0833, 2021). A site's number counts its element's sites in the structure's order.", "Spin–orbit coupling is left out, which can move the gradients at and beside Au. In our tests it moved some heavy elements' by next to nothing, and Bi's in Bi₂Se₃ by over half."], "structure": {"cell": {"a": 4.277, "b": 10.17, "c": 12.289}, "sites": [["Y", "2a", 0, 0, 0], ["Y", "4i", 0, 0, 0.3119], ["Au", "4h", 0, 0.2124, 0.5], ["Al", "2d", 0.5, 0, 0.5], ["Al", "8l", 0, 0.279, 0.132], ["Al", "8l", 0, 0.3731, 0.3381]], "relaxed_in": "r²SCAN", "starting_structure": "a calculated one from the Alexandria database"}, "values": {"sites": {"Y1": {"Vzz_1e21_V_per_m2": -4.65, "asymmetry": 0.4}, "Y2": {"Vzz_1e21_V_per_m2": -2.81, "asymmetry": 0.73}, "Au": {"Vzz_1e21_V_per_m2": 3.8, "asymmetry": 0.77, "Vzz_axis": "along a", "isotope": "197Au", "quadrupole_coupling_size_MHz": 50.3, "highest_NQR_line_MHz": 27.5}, "Al1": {"Vzz_1e21_V_per_m2": -2.71, "asymmetry": 0.08, "isotope": "27Al", "quadrupole_coupling_size_MHz": 9.61, "highest_NQR_line_MHz": 2.88}, "Al2": {"Vzz_1e21_V_per_m2": 1.49, "asymmetry": 0.55, "isotope": "27Al", "quadrupole_coupling_size_MHz": 5.27, "highest_NQR_line_MHz": 1.5}, "Al3": {"Vzz_1e21_V_per_m2": 0.86, "asymmetry": 0.64, "isotope": "27Al", "quadrupole_coupling_size_MHz": 3.05, "highest_NQR_line_MHz": 0.857}}}, "ground_state": {"method": "r²SCAN", "program": "dft", "energy_above_hull_meV_per_atom": 36, "magnetic_order": "none"}, "notes_on_the_results": {"notes": ["By Löwdin's projections in the DFT code, Au's d orbitals hold 9.51 electrons, and dxy + dx²−y² − (dxz + dyz)/2 − dz² is 0.00, with z along the axis of Vzz. These counts move charge from anions to cations, so they compare only between sites with like neighbours, and to about 0.03 electron. A positive imbalance makes Vzz more positive, but uneven p orbitals, which aren't counted, often outweigh it.", "The gradient at Au is less sure than the known error says. Those of linear gold(I) were 11 to 38% too small, and those of square-planar gold(III) up to 1.9 mm/s off, most of all where the measured one is near zero.", "At Y1, Y2, Al1, Al2 and Al3, a coarser mesh of k-points may change the gradient by up to a quarter, or by 0.04 × 10²¹ V/m² where it is small."]}, "run_times": {"this_property": ["r²SCAN single point with electric field gradients (14 atoms, 768 k-points): 1.9 min on 4 vCPUs (Intel Xeon).", "r²SCAN single point with electric field gradients on a coarser k-mesh as a check (14 atoms, 375 k-points): 52 s on 4 vCPUs (Intel Xeon).", "r²SCAN single point (14 atoms, 375 k-points): 11 s on 16 vCPUs (AMD EPYC).", "Together these used 14 vCPU-minutes."]}}